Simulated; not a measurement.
{"formula": "Zr8Sn", "space_group": "I4/mmm", "property": "surface energy and work function", "of": {"face": "(1 0 0)", "termination": "half a plane of Zr2Sn, with 3 Zr at 1.62 Å beneath it as cut"}, "method": {"name": "r²SCAN on a slab", "program": "dft", "known_error": "In our r²SCAN tests, work functions were 0.2 eV too low on average and up to 0.7 (37 faces of 16 crystals), and five elements' mean surface energies within 21% of measurement; compounds' are untested."}, "notes": ["The surface stress is rough: in our test on one face of a metal, it went from 0.8 to 1.9 N/m with the mesh and the thickness.", "The cut leaves half of one plane on each side, and a face that ends in a whole plane can have very different values.", "The cut breaks 30.7 Zr–Zr (3.15 to 3.27 Å) and 11.8 Zr–Sn (3.14 to 3.23 Å) bonds per nm², for the two new faces together.", "The slab is bare and stoichiometric. A learned potential (PET-OMat) chose its cut and starting positions, from which r²SCAN relaxed it. A reconstruction may have been missed, and no other thickness was tried.", "The values leave out spin–orbit coupling."], "structure": {"cell": {"a": 9.738, "c": 4.348}, "sites": [["Zr", "8h", 0.3351, 0.3351, 0], ["Zr", "8i", 0.332, 0, 0], ["Sn", "2a", 0, 0, 0]], "relaxed_in": "r²SCAN", "starting_structure": "a calculated one from the Alexandria database", "slab": {"atoms": 54, "thickness_A": 14.6, "surface_cell": {"a": 8.7, "b": 9.74, "gamma": 90.0}}}, "values": {"surface_energy_J_per_m2": 1.75, "work_function_eV": 3.71, "tensile_surface_stress_averaged_over_directions_N_per_m": 2.1, "outer_atoms_move_out_from_slab_middle_A": {"Zr": -0.28, "Sn": -0.07}}, "ground_state": {"method": "r²SCAN", "program": "dft", "energy_above_hull_meV_per_atom": 33, "magnetic_order": "none"}, "notes_on_the_results": {"notes": ["Another cut of this face gives 1.74 J/m², as the mean of its two sides."]}, "run_times": {"this_property": ["The learned potential PET-OMat, first guess at the structure, which DFT may not use (9 atoms): 9 s on 4 vCPUs (AMD EPYC).", "The learned potential PET-OMat, screening and relaxations of candidate slabs, 3 runs (at most 112 atoms): from 50 s (1 face) to 4.6 min (13 faces) on 16 vCPUs (AMD EPYC), summing to 6.8 min.", "r²SCAN relaxation in a fixed cell, 6 runs (cell with vacuum): from 39 s (27 atoms, 36 k-points, 5 steps) to 4.3 min (54 atoms, 16 k-points, 8 steps) on 16 vCPUs, summing to 11 min.", "r²SCAN single point, 11 runs: from 15 s (9 atoms, 1,088 k-points) to 5.0 min (54 atoms, 36 k-points, cell with vacuum) on 16 vCPUs, summing to 21 min.", "Together these used 10 vCPU-hours.", "These runs were for 6 cuts of its faces together."]}}